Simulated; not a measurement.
{"formula": "MoN", "space_group": "P-6m2", "property": "surface energy and work function", "of": {"face": "(0 0 0 1)", "termination": "half a plane of N, with Mo at 1.42 Å beneath it as cut"}, "method": {"name": "r²SCAN on a slab", "program": "dft", "known_error": "In our r²SCAN tests, work functions were 0.2 eV too low on average and up to 0.7 (37 faces of 16 crystals), and five elements' mean surface energies within 21% of measurement; compounds' are untested."}, "notes": ["The surface stress is rough: in our test on one face of a metal, it went from 0.8 to 1.9 N/m with the mesh and the thickness.", "The cut leaves half of one plane on each side, and a face that ends in a whole plane can have very different values.", "The cut breaks 42.3 Mo–N (2.18 Å) and 14.1 Mo–Mo (2.84 Å) bonds per nm², for the two new faces together.", "The slab is bare and stoichiometric. A learned potential (PET-OMat) chose its cut and starting positions, from which r²SCAN relaxed it. A reconstruction may have been missed, and no other thickness was tried."], "caution": "The crystal's structure or ground state is in some doubt; see the notes after the results.", "structure": {"cell": {"a": 2.862, "c": 2.84}, "sites": [["Mo", "1a", 0, 0, 0], ["N", "1d", "1/3", "2/3", 0.5]], "relaxed_in": "r²SCAN", "starting_structure": "a calculated one from the Open Quantum Materials Database", "slab": {"atoms": 24, "thickness_A": 17.0, "surface_cell": {"a": 2.86, "b": 4.96, "gamma": 90.0}}}, "values": {"surface_energy_J_per_m2": 1.59, "work_function_eV": 5.8, "tensile_surface_stress_averaged_over_directions_N_per_m": 1.6, "outer_atoms_move_out_from_slab_middle_A": {"N": -0.29}}, "measured": ["Measured on MoN (phase not stated): work function 5.33 eV (capacitor top electrode material)."], "ground_state": {"method": "r²SCAN", "program": "dft", "energy_above_hull_meV_per_atom": 140, "magnetic_order": "none"}, "notes_on_the_results": {"notes": ["The remaining notes are on the crystal's structure and ground state.", "Another structure of this formula, a measured one (COD 1532798) in space group P6_3mc, lies 107 meV per atom below the crystal."]}, "run_times": {"this_property": ["The learned potential PET-OMat, first guess at the structure, which DFT may not use (2 atoms): 9 s on 4 vCPUs (AMD EPYC).", "The learned potential PET-OMat, screening and relaxations of candidate slabs, 3 runs (at most 112 atoms): from 19 s (1 face) to 85 s (12 faces) on 16 vCPUs, summing to 2.1 min.", "r²SCAN relaxation in a fixed cell, 3 runs (cell with vacuum): from 9 s (12 atoms, 169 k-points, 5 steps) to 43 s (24 atoms, 104 k-points, 6 steps) on 16 vCPUs (AMD EPYC), summing to 79 s.", "r²SCAN single point, 4 runs: from 20 s (4 atoms, 4,807 k-points) to 47 s (2 atoms, 12,635 k-points) on 4 vCPUs (AMD EPYC), summing to 1.9 min.", "r²SCAN single point, 2 runs (cell with vacuum): 33 s (16 atoms, 361 k-points) and 36 s (24 atoms, 209 k-points) on 16 vCPUs.", "Together these used 81 vCPU-minutes.", "These runs were for 3 cuts of its faces together."]}}